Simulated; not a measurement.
{"formula": "TiNi2Ir", "space_group": "P4/mmm", "property": "phonon-limited electrical resistivity", "method": {"name": "An attempt at harmonic phonons and their coupling to each spin's electrons by linear response in PBEsol, without spin–orbit coupling", "program": "dft", "known_error": "It leaves out magnons and disorder of the spins, and in our tests it gave 0.24 to 0.79 times the measured resistivities of seven magnets that are ordered at 300 K, and Fe's current a polarisation of 21%, against 77% measured in a film (arXiv:2412.20531)."}, "notes": ["It's in PBEsol since we don't run r²SCAN's linear response on magnets."], "caution": "The crystal's structure or ground state is in some doubt; see the notes after the results.", "structure": {"cell": {"a": 3.64, "c": 3.766}, "sites": [["Ti", "1a", 0, 0, 0], ["Ni", "2e", 0, 0.5, 0.5], ["Ir", "1c", 0.5, 0.5, 0]], "relaxed_in": "r²SCAN", "starting_structure": "a calculated one from the Alexandria database"}, "values": {"resistivity_300K_microohm_cm": null}, "ground_state": {"method": "r²SCAN", "program": "dft", "energy_above_hull_meV_per_atom": 0, "magnetic_order": "ferromagnetic"}, "notes_on_the_results": {"notes": ["No value is given. PBEsol loses its moments, so the response would be of another state than the ground state's. Either state may be the real one.", "The remaining notes are on the crystal's structure and ground state.", "DFT often gives a metal weak moments that the real one lacks, so this one's may not be real."]}, "run_times": {"this_property": ["PBEsol single point (4 atoms, 192 k-points, spin-polarised): 4 s on 4 vCPUs (Intel Xeon).", "PBEsol relaxation, 2 runs (4 atoms): 11 s (686 k-points, spin-polarised, 6 steps) and 30 s (4,056 k-points, 4 steps) on 4 vCPUs (Intel Xeon).", "PBEsol relaxation (4 atoms, 4,056 k-points, spin-polarised, 2 steps): 14 s on 16 vCPUs (Intel Xeon).", "Together these used 6.7 vCPU-minutes."]}}